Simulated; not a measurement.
{"series": "Capture at the levels of H_i in zinc-blende ZnS", "what_changes": "the charge", "about": "These values are gathered from the members' own records, and the series may have further members that aren't given here. A pair of members is compared in the methods that have both. The methods disagree on it if two put it in opposite orders, each by more than any stated margin, and it's otherwise too close to tell if one is within that margin. Signs are counted likewise. A percentage is null where the mean size is within the margin. Agreement between methods doesn't show that they're right.", "quantities": [{"quantity": "the level above the valence band, in eV", "methods_and_checks": ["DFT, in supercells of 120 to 224 sites, with the screened hybrid HSE06, r²SCAN with 1/ε∞ of exact exchange (DD-r²SCAN), the middle-range hybrid HISS and plain r²SCAN. Each has its own band edges and its own curves, along the line between the two charges' minima. A small v is a vacancy. HSE06's levels passed their lab check, missing 55 measured ones, mostly in Si, Ge and GaN, by 0.13 eV on average (10% of the gap), while HISS's and r²SCAN's failed it. HSE06's differences within a host missed by 0.14 eV, nearly their own mean size, its only three in oxides were about 0.4 eV too shallow, and no gate oxide or silicon nitride was checked."], "members": [{"member": "(+1/0)", "note": "0 is never the stable charge. Its own record has further notes.", "HSE06": 2.73, "DD-r²SCAN": 2.88, "HISS": 3.09, "r²SCAN": 2.16}, {"member": "(0/-1)", "note": "0 is never the stable charge.", "HSE06": 1.68, "DD-r²SCAN": 1.95, "HISS": 2.01, "r²SCAN": 1.24}], "agreement": {"margin": 0.03, "all methods": {"on_each_member's_sign": {"agree": 2, "disagree": 0}, "on_each_pair's_order": {"disagree": 0}}, "DD-r²SCAN against HSE06": {"on_each_member's_sign": {"agree": 2, "disagree": 0}, "on_each_pair's_order": {"disagree": 0}, "mean_absolute_difference_as_percent_of_the_mean_size": 9.5, "mean_absolute_difference_in_changes_between_members_as_percent_of_their_mean_size": 11.4}, "HISS against HSE06": {"on_each_member's_sign": {"agree": 2, "disagree": 0}, "on_each_pair's_order": {"disagree": 0}, "mean_difference": 0.345, "mean_absolute_difference_as_percent_of_the_mean_size": 15.6, "mean_absolute_difference_in_changes_between_members_as_percent_of_their_mean_size": 2.9}, "r²SCAN against HSE06": {"on_each_member's_sign": {"agree": 2, "disagree": 0}, "on_each_pair's_order": {"disagree": 0}, "mean_difference": -0.505, "mean_absolute_difference_as_percent_of_the_mean_size": 22.9, "mean_absolute_difference_in_changes_between_members_as_percent_of_their_mean_size": 12.4}}}, {"quantity": "the mean of the two charges' relaxation energies, in eV", "methods_and_checks": ["DFT, in supercells of 120 to 224 sites, with the screened hybrid HSE06, r²SCAN with 1/ε∞ of exact exchange (DD-r²SCAN), the middle-range hybrid HISS and plain r²SCAN. Each has its own band edges and its own curves, along the line between the two charges' minima. A small v is a vacancy. These missed their lab check: 20 in HSE06, mostly in GaN, were too large by 0.17 eV on average (53% of their mean), as an offset and not a factor, though changes within a host were good to 28%."], "members": [{"member": "(+1/0)", "note": "0 is never the stable charge. Its own record has further notes. HSE06's, DD-r²SCAN's, HISS's and r²SCAN's rest on an extended curve.", "DD-r²SCAN": 2.39, "HISS": 2.56}, {"member": "(0/-1)", "note": "0 is never the stable charge.", "HSE06": 0.93, "DD-r²SCAN": 1.02, "HISS": 1.09, "r²SCAN": 0.85}]}, {"quantity": "the classical barrier to capturing an electron, in eV, where the level is in the gap and the curves give one under 2.5", "methods_and_checks": ["DFT, in supercells of 120 to 224 sites, with the screened hybrid HSE06, r²SCAN with 1/ε∞ of exact exchange (DD-r²SCAN), the middle-range hybrid HISS and plain r²SCAN. Each has its own band edges and its own curves, along the line between the two charges' minima. A small v is a vacancy. These missed their lab check: half of 16 in HSE06 were 0.12 to 2.3 eV where the measured activation energy is under 0.09, so a high one doesn't show that the real capture is slow."], "members": [{"member": "(+1/0)", "note": "0 is never the stable charge. Its own record has further notes. HSE06's, DD-r²SCAN's, HISS's and r²SCAN's rest on an extended curve.", "DD-r²SCAN": 0.07}, {"member": "(0/-1)", "note": "0 is never the stable charge."}]}, {"quantity": "the classical barrier to capturing a hole, in eV, where the level is in the gap and the curves give one under 2.5", "methods_and_checks": ["DFT, in supercells of 120 to 224 sites, with the screened hybrid HSE06, r²SCAN with 1/ε∞ of exact exchange (DD-r²SCAN), the middle-range hybrid HISS and plain r²SCAN. Each has its own band edges and its own curves, along the line between the two charges' minima. A small v is a vacancy. These missed their lab check: half of 16 in HSE06 were 0.12 to 2.3 eV where the measured activation energy is under 0.09, so a high one doesn't show that the real capture is slow."], "members": [{"member": "(+1/0)", "note": "0 is never the stable charge. Its own record has further notes."}, {"member": "(0/-1)", "note": "0 is never the stable charge. HSE06's, DD-r²SCAN's and r²SCAN's rest on an extended curve."}]}]}